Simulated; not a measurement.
{"material": "amorphous Ti₆₈Zn₁₈Ta₈Al₆ oxide", "family": "optical oxide films and glasses", "design": {"base": "Ti", "second": "Ta", "second_percent": 8, "third": "Al", "third_percent": 6, "fourth": "Zn", "fourth_percent": 18}, "nominal_atomic_percent": {"Al": 2.12, "O": 64.66, "Ta": 2.83, "Ti": 24.03, "Zn": 6.36}, "method": "One cell of this glass, which learned potentials quenched from the melt and DFT then relaxed. One cell's values scatter about the glass's. Springs kept the hot anions from pairing. So fast a quench leaves more disorder than a real glass has, and the composition may really crystallise or unmix. VASP then calculated the cells in r²SCAN+rVV10 at one k-point, without spin. A cell counts as relaxed if no force is over 0.15 eV/Å. A learned potential proposes how the ions follow a strain or a field, and directions in which it slides are pinned. That can leave one cell's modulus a fifth too high. The moduli are Voigt's averages, an upper bound. Neighbours are counted within 1.32 times the cation's usual distance to its three nearest anions, and their means are over the cations. The mean bond length averages each kind of bond's median. The formation energy is from the elements' crystals and molecules, whose runs had their own cutoff and k-meshes, with no correction. The electrons' responses are plain r²SCAN's. The spectrum is of independent electrons on a finer mesh, with the empty bands raised by HSE06's shift. Tauc's line is fitted where α is 30,000 to 200,000 per cm, and no gap is given where it ends well below the cells' lowest transitions. The index is at 633 nm, from ε∞ in a finite field, with that spectrum's dispersion.", "check_against_measurements": {"summary": "Against measurements on dense films and bulk glasses of oxides and oxynitrides, this method's mean error, and its root-mean-square error in a change, were: density 1% low and 5% (45 cases); Young's modulus 18% low and 21% (29 cases); index 1% high and 3% (34 cases); dielectric constant κ 3% low and 37% (76 cases); Tauc gap 13% low and 23% (31 cases, and 1 with no value). Over amorphous materials of all sorts, they were 1% high and 2% for 50 bond lengths, and 1% high and 13% for 53 coordination numbers. No formation energy or thermal conductivity was compared.", "properties": {"density": {"bar": "met", "least_change_taken_as_resolved": "12%"}, "Young's modulus": {"bar": "missed, with an error in a change of 21% (23% among films), against a bar of 11% and 64% for predicting no change", "least_change_taken_as_resolved": "26%"}, "refractive index": {"bar": "missed, with an error in a change of 4.1% among films, against a bar of 3.5% and 19% for predicting no change", "least_change_taken_as_resolved": "7%"}, "dielectric constant κ": {"bar": "missed, with an error in a change of 37% (45% among films), against a bar of 15% and 90% for predicting no change", "least_change_taken_as_resolved": "57%"}, "Tauc gap": {"bar": "missed, with an error in a change of 23%, against a bar of 9% and 39% for predicting no change", "least_change_taken_as_resolved": "26%"}, "mean bond length": {"bar": "missed, with an error in a change of 2.7% among films, against a bar of 2% and 22% for predicting no change", "least_change_taken_as_resolved": "4%"}, "mean coordination number": {"bar": "missed, with an error in a change of 13% (15% among films), against a bar of 10% and 69% for predicting no change", "least_change_taken_as_resolved": "17%"}}}, "atoms_in_the_cell": {"Al": 3, "O": 66, "Ta": 3, "Ti": 24, "Zn": 6}, "density_g_per_cm3": 4.378, "youngs_modulus_gpa": 112.98, "mean_coordination": 5.333, "mean_bond_length_angstrom": 1.935, "formation_energy_ev_per_atom": -3.046, "static_dielectric_constant": 20.783, "refractive_index": 2.231, "tauc_gap_ev": 4.003, "bulk_modulus_gpa": 108.53, "shear_modulus_gpa": 42.586, "electronic_dielectric_constant": 4.71, "hse06_gap_between_levels_at_gamma_ev": 3.927, "failures": [], "structure_from_the_learned_potential": {"cubic_cell_side_angstrom": 10.696, "positions_angstrom": {"Al": [[7.712, 1.366, 3.848], [2.974, 5.325, 9.044], [4.282, 4.135, 6.382]], "O": [[4.94, 2.606, 5.204], [6.108, 10.681, 9.454], [4.313, 3.638, 2.376], [7.4, 3.661, 9.431], [8.965, 2.766, 4.001], [5.749, 7.252, 5.625], [7.538, 1.581, 8.062], [3.74, 5.349, 10.652], [8.613, 3.598, 6.518], [1.259, 9.168, 6.924], [0.014, 4.596, 4.474], [10.252, 2.356, 8.258], [2.575, 3.562, 8.899], [8.064, 5.903, 6.163], [4.108, 6.295, 2.475], [2.03, 3.478, 0.93], [4.127, 8.653, 3.994], [1.424, 5.462, 2.304], [3.271, 9.858, 9.19], [4.562, 5.047, 4.866], [1.585, 1.049, 7.923], [8.927, 6.328, 3.879], [8.95, 8.43, 1.911], [2.681, 3.279, 6.262], [5.056, 8.019, 10.612], [8.157, 8.38, 6.662], [6.633, 9.877, 1.265], [2.848, 0.248, 5.474], [5.33, 10.43, 6.231], [6.823, 7.626, 3.248], [8.896, 0.453, 10.193], [0.167, 10.047, 4.859], [10.085, 7.671, 8.008], [6.949, 5.91, 1.153], [4.0, 5.57, 7.593], [0.45, 0.076, 2.069], [6.424, 10.501, 3.91], [9.382, 5.325, 1.459], [8.096, 8.04, 9.934], [0.444, 1.457, 10.683], [6.101, 8.581, 8.245], [10.657, 7.299, 5.513], [2.442, 6.567, 4.719], [6.461, 2.25, 2.979], [0.668, 7.95, 3.015], [4.043, 0.741, 3.198], [8.176, 2.449, 0.798], [8.919, 5.62, 8.726], [10.504, 2.786, 1.97], [8.711, 0.304, 2.71], [0.305, 1.95, 5.724], [5.564, 2.16, 10.664], [1.758, 2.227, 3.351], [7.08, 4.617, 4.006], [0.439, 5.034, 10.173], [8.724, 8.933, 4.401], [4.485, 1.347, 8.011], [9.868, 10.65, 7.308], [6.567, 6.17, 8.232], [3.142, 1.19, 0.623], [0.698, 9.614, 9.469], [7.815, 1.193, 5.585], [1.908, 6.808, 8.917], [3.777, 8.385, 7.34], [0.637, 4.767, 7.396], [5.881, 3.785, 7.162]], "Ta": [[6.523, 9.02, 10.286], [4.761, 10.162, 8.03], [10.306, 9.456, 3.137]], "Ti": [[10.666, 0.538, 9.089], [4.519, 10.302, 4.483], [0.324, 4.472, 1.178], [5.556, 3.638, 3.782], [0.068, 5.924, 8.596], [8.299, 6.691, 2.168], [1.682, 1.637, 1.474], [2.004, 8.69, 8.552], [5.117, 7.144, 7.338], [0.788, 6.444, 4.135], [8.167, 7.301, 8.262], [1.363, 3.027, 7.582], [1.254, 0.255, 6.242], [8.982, 1.68, 6.951], [7.171, 1.805, 9.927], [3.131, 4.793, 1.625], [7.343, 9.396, 2.88], [4.18, 6.813, 4.198], [7.411, 4.489, 7.774], [0.124, 2.831, 4.055], [9.503, 1.231, 1.07], [8.667, 4.562, 4.862], [10.035, 8.775, 6.347], [7.658, 7.367, 5.083]], "Zn": [[4.936, 1.582, 1.717], [5.179, 6.41, 0.824], [7.909, 4.415, 0.413], [3.121, 2.055, 4.666], [6.05, 1.696, 6.623], [3.763, 2.065, 9.652]]}}, "structure_relaxed_by_dft": {"cubic_cell_side_angstrom": 10.69, "positions_angstrom": {"Al": [[7.705, 1.361, 3.839], [2.977, 5.332, 9.034], [4.295, 4.141, 6.377]], "O": [[4.955, 2.62, 5.19], [6.096, 0.017, 9.444], [4.297, 3.627, 2.363], [7.43, 3.669, 9.442], [8.954, 2.755, 3.985], [5.755, 7.257, 5.618], [7.544, 1.586, 8.061], [3.727, 5.371, 10.649], [8.595, 3.59, 6.5], [1.261, 9.162, 6.916], [10.685, 4.571, 4.489], [10.233, 2.342, 8.251], [2.579, 3.575, 8.885], [8.041, 5.865, 6.119], [4.059, 6.292, 2.49], [2.027, 3.463, 0.915], [4.117, 8.64, 3.989], [1.396, 5.424, 2.315], [3.261, 9.865, 9.186], [4.582, 5.052, 4.86], [1.584, 1.066, 7.902], [8.944, 6.32, 3.851], [8.964, 8.416, 1.935], [2.688, 3.298, 6.242], [5.015, 8.095, 10.688], [8.137, 8.332, 6.672], [6.68, 9.94, 1.27], [2.862, 0.264, 5.465], [5.336, 10.427, 6.223], [6.834, 7.627, 3.234], [8.908, 0.439, 10.179], [0.181, 10.028, 4.854], [10.078, 7.685, 8.027], [6.903, 5.891, 1.177], [4.004, 5.577, 7.579], [0.465, 0.059, 2.054], [6.426, 10.491, 3.909], [9.357, 5.281, 1.455], [8.064, 8.016, 10.001], [0.45, 1.458, 10.671], [6.078, 8.581, 8.288], [10.622, 7.291, 5.511], [2.415, 6.529, 4.75], [6.454, 2.248, 2.969], [0.702, 7.924, 3.016], [4.042, 0.733, 3.189], [8.165, 2.407, 0.813], [8.924, 5.614, 8.707], [10.497, 2.753, 1.963], [8.73, 0.294, 2.734], [0.293, 1.938, 5.716], [5.572, 2.219, 10.659], [1.754, 2.229, 3.339], [7.089, 4.624, 3.939], [0.466, 5.063, 10.17], [8.737, 8.923, 4.427], [4.455, 1.361, 7.993], [9.863, 10.631, 7.292], [6.589, 6.181, 8.194], [3.168, 1.193, 0.611], [0.689, 9.616, 9.46], [7.806, 1.193, 5.578], [1.921, 6.809, 8.888], [3.781, 8.391, 7.324], [0.628, 4.756, 7.397], [5.874, 3.778, 7.18]], "Ta": [[6.503, 9.045, 10.302], [4.749, 10.17, 8.025], [10.319, 9.427, 3.127]], "Ti": [[10.639, 0.536, 9.085], [4.526, 10.29, 4.477], [0.314, 4.446, 1.165], [5.555, 3.655, 3.759], [0.075, 5.93, 8.587], [8.29, 6.67, 2.147], [1.7, 1.61, 1.463], [2.005, 8.691, 8.546], [5.127, 7.145, 7.334], [0.763, 6.422, 4.14], [8.189, 7.311, 8.313], [1.378, 3.024, 7.558], [1.268, 0.249, 6.231], [8.984, 1.677, 6.933], [7.166, 1.813, 9.917], [3.11, 4.784, 1.616], [7.355, 9.397, 2.881], [4.142, 6.806, 4.215], [7.421, 4.48, 7.775], [0.119, 2.808, 4.045], [9.517, 1.213, 1.074], [8.66, 4.552, 4.835], [10.0, 8.787, 6.326], [7.658, 7.347, 5.077]], "Zn": [[4.952, 1.577, 1.707], [5.143, 6.46, 0.865], [7.828, 4.352, 0.502], [3.144, 2.067, 4.634], [6.05, 1.701, 6.62], [3.775, 2.107, 9.645]]}}, "run_times": ["melt and quench on the learned potential PET-MAD-S 1.6 (with VASP's single points, to correct its pressure), 6 runs (97 to 102 atoms): 3,741 to 7,690 s each on 4 vCPUs (AMD EPYC, Intel Xeon).", "r²SCAN+rVV10 relaxation in VASP, 6 runs (97 to 102 atoms): 758 to 8,422 s each on 16 vCPUs (AMD EPYC, Intel Xeon).", "r²SCAN response to a field in VASP, 4 runs (99 to 102 atoms): 1,985 to 2,525 s each on 16 vCPUs (AMD EPYC).", "r²SCAN+rVV10 force constants in VASP, 4 runs (99 to 102 atoms): 1,220 to 1,555 s each on 16 vCPUs (AMD EPYC, Intel Xeon).", "r²SCAN+rVV10 elastic constants in VASP, 6 runs (97 to 102 atoms): 2,655 to 5,785 s each on 16 vCPUs (AMD EPYC).", "HSE06 levels in VASP, 4 runs (99 to 102 atoms): 315 to 459 s each on 16 vCPUs (AMD EPYC).", "r²SCAN optical spectrum in VASP, 4 runs (99 to 102 atoms): 582 to 1,500 s each on 16 vCPUs (AMD EPYC, Intel Xeon)."]}